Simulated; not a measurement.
{"material": "amorphous In₅₃Sn₃₄Ga₁₃ oxide", "nominal_atomic_percent": {"Ga": 4.87, "In": 19.85, "O": 62.55, "Sn": 12.73}, "how_its_cells_were_made": "The learned potential PET-MAD-S 1.6 cooled 6 melts of about 98 atoms (starting temperature 3600 to 4200 K) at 80 to 240 K/ps, with its pressure corrected to DFT's, to 45% of their starting temperature, and then to 300 K in a few ps. VASP, in r²SCAN+rVV10 without spin, then relaxed each glass's atoms and volume at 0 K. Springs kept the hot anions from pairing. So fast a quench leaves more disorder than a real glass has, and the composition may really crystallise or unmix.", "cell": "Number 6 of 6. One cell's values scatter about the glass's.", "atoms_in_the_cell": {"Ga": 5, "In": 19, "O": 60, "Sn": 12}, "structure": {"method": "A learned potential's quench, last relaxed in r²SCAN+rVV10 by our DFT code.", "cubic_cell_side_angstrom": 10.761, "positions_angstrom": {"Ga": [[2.03, 9.84, 10.52], [6.51, 1.2, 3.6], [0.89, 9.83, 7.54], [9.34, 1.85, 3.62], [3.61, 8.14, 8.0]], "In": [[6.9, 2.9, 0.18], [6.5, 7.57, 6.2], [2.77, 10.03, 4.43], [9.9, 9.65, 4.93], [3.77, 2.73, 4.4], [2.87, 3.93, 0.7], [1.35, 6.98, 5.52], [8.4, 1.51, 6.87], [7.01, 5.17, 8.52], [2.31, 5.2, 8.11], [5.3, 9.97, 9.47], [8.05, 10.7, 0.78], [8.17, 7.47, 0.23], [1.11, 1.26, 2.19], [3.85, 6.65, 3.45], [8.99, 6.65, 4.11], [4.19, 2.74, 8.84], [9.52, 4.33, 6.48], [1.07, 1.92, 6.67]], "O": [[9.19, 0.25, 9.79], [10.14, 2.6, 7.83], [6.13, 3.39, 9.16], [7.64, 3.48, 6.97], [8.01, 1.26, 2.49], [7.95, 8.63, 4.59], [3.74, 4.88, 9.68], [9.53, 10.4, 6.94], [9.68, 2.24, 5.35], [6.93, 0.73, 5.32], [1.23, 10.5, 5.81], [1.72, 2.71, 4.92], [4.52, 7.81, 9.56], [0.83, 3.43, 10.64], [2.57, 8.1, 4.2], [10.63, 7.82, 4.27], [7.75, 5.78, 5.54], [9.78, 6.14, 0.29], [5.24, 4.52, 1.18], [10.42, 0.29, 3.43], [5.12, 7.45, 1.84], [2.95, 6.84, 6.97], [7.01, 0.27, 7.92], [2.34, 5.46, 4.39], [2.84, 0.29, 2.63], [3.76, 2.16, 0.13], [1.19, 6.4, 9.48], [9.66, 8.31, 9.58], [6.71, 6.18, 10.32], [10.45, 2.88, 2.52], [7.13, 9.23, 10.07], [4.97, 2.8, 6.19], [1.06, 0.7, 8.38], [5.1, 2.14, 2.83], [9.05, 5.31, 8.4], [5.01, 4.87, 4.1], [5.04, 9.15, 7.19], [0.23, 8.18, 7.03], [7.96, 7.86, 7.59], [8.15, 8.88, 1.77], [3.83, 10.1, 0.19], [2.41, 3.12, 2.56], [2.92, 6.08, 1.21], [0.52, 5.3, 2.02], [2.45, 3.18, 7.8], [7.16, 3.33, 4.08], [2.23, 9.2, 8.74], [6.22, 0.93, 0.3], [0.49, 5.54, 6.97], [5.65, 5.71, 7.06], [4.38, 0.74, 8.3], [4.04, 0.64, 5.16], [5.77, 10.34, 2.74], [0.98, 0.59, 0.25], [9.06, 2.71, 10.54], [7.48, 6.49, 2.68], [7.97, 4.11, 1.49], [5.36, 7.8, 4.49], [10.15, 4.91, 4.54], [1.25, 8.65, 0.92]], "Sn": [[4.76, 6.34, 0.14], [1.02, 4.19, 3.66], [6.28, 4.28, 5.71], [10.28, 6.84, 8.37], [1.02, 6.77, 0.69], [8.42, 9.58, 8.48], [5.37, 0.48, 6.6], [9.92, 4.17, 0.88], [6.52, 4.7, 2.72], [4.46, 0.75, 1.46], [10.64, 1.75, 9.66], [6.56, 8.46, 3.01]]}}, "density": {"method": "The volume that VASP's r²SCAN+rVV10 gave after the learned potential's quench.", "known_error": "It was 4% from the measured density (root mean square) in 45 oxide glasses and dense films.", "g_per_cm3": 6.55}, "thermal_conductivity": {"method": "Calculated by the harmonic theory of Allen and Feldman, in r²SCAN+rVV10 without spin, by our plane-wave PAW DFT code. That relaxed the cell's atoms again at its volume, to 0.003 eV/Å, and found its force constants by perturbation theory, at 500 eV and Γ. They were interpolated to 4×4×4 wavevectors, with the long-ranged forces of the Born charges. A mode's diffusivity sums its couplings to the others by the heat flux, and we gave that sum's delta function a Gaussian's standard deviation of 1.1 meV, which is four spacings of the lower half of the modes. The modes have Bose–Einstein statistics, and the structure is frozen at every temperature. Anharmonicity, the long free paths of sound waves, any electrons' heat and a film's interfaces are left out.", "known_error": "It usually reads low, and it failed its check on films. For about 55 bulk oxide glasses at room temperature, it gave a median 0.8 of the measured value, and 0.65 to 1.1 for eight in ten. About a quarter of those were measured as diffusivities, which we multiplied by our own heat capacities. For 19 oxide and nitride films the median was 0.8 too, but that range was 0.5 to 1.6, and it predicted the changes between one laboratory's films no better than assuming none. In–Zn and In–Ga–Zn oxides read 0.45 to 0.75, and no oxide of Hf or Zr could be checked. Other temperatures are nearly unchecked, and the cold values can be much lower still, as Si₃N₄'s was at 100 K.", "at_300_k_w_per_m_k": 0.758, "along_x_y_and_z_at_300_k_w_per_m_k": [0.791, 0.776, 0.707], "by_temperature_w_per_m_k": {"100 K": 0.431, "150 K": 0.56, "200 K": 0.651, "250 K": 0.714, "300 K": 0.758, "400 K": 0.812, "500 K": 0.842, "600 K": 0.859}}, "dielectric_response": {"method": "Perturbation theory in r²SCAN+rVV10 by our DFT code, on a shifted 2×2×2 mesh, with the ions' part from the harmonic modes at Γ. One soft mode can dominate that part in a cell.", "known_error": "These weren't themselves checked against measurements. In 356 oxide cells both constants were a median 2% above those of a method in VASP, whose static constant erred by about 25% against measured oxides. That one was 1.6 to 1.8 times too high for five of nine films with much La or Zr, and only 0.4 to 0.6 of the four highest measured constants, those of Nb₂O₅, SrTa₂O₆, LaLuO₃ and a bismuth borate.", "electronic_dielectric_constant": 4.27, "static_dielectric_constant": 17.5, "mean_born_charges_e": {"Ga": 2.98, "In": 3.31, "O": -2.1, "Sn": 4.02}}, "notes_on_the_results": {"remarks": ["1 of the 6 melts showed Bragg peaks at first, and ended amorphous only when cooled again, faster."]}, "run_times": ["r²SCAN+rVV10 relaxation, perturbation theory with a field and Allen–Feldman sums in our DFT code (96 atoms): 674 s on 16 vCPUs (AMD EPYC)."]}